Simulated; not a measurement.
{"formula": "Li4Al3Si3O12Cl", "space_group": "P-43n", "property": "band gap under pressure", "method": {"name": "r²SCAN, from cells of slightly less and more volume with the shape and atoms relaxed, at 0 K", "program": "dft", "known_error": "In our tests of r²SCAN on nine mostly stiff crystals without moments, the gap's dE/d ln V was on average 1.0 eV from the measured one and its dE/dP 7 meV per GPa, though a soft crystal's error per GPa can be many times that."}, "notes": ["The remaining notes are on the crystal's structure and ground state.", "The gap in r²SCAN is typically 20 to 30% too narrow, by our tests."], "values": {"gap_slope_with_pressure_meV_per_GPa": 102, "gap_slope_with_log_volume_eV": -5.96, "least_direct_gap_slope_with_log_volume_eV": -5.96, "hydrostatic_bulk_modulus_GPa": 58.7}, "structure": {"cell": {"a": 8.425}, "sites": [["Li", "8e", 0.1743, 0.1743, 0.1743], ["Al", "6c", 0.25, 0.5, 0], ["Si", "6d", 0.25, 0, 0.5], ["O", "24i", 0.0927, 0.3683, 0.6433], ["Cl", "2a", 0, 0, 0]], "relaxed_in": "r²SCAN", "starting_structure": "a calculated one from the Materials Project"}, "ground_state": {"method": "r²SCAN", "program": "dft", "energy_above_hull_meV_per_atom": 5, "band_gap_eV": 6.04, "magnetic_order": "none"}, "notes_on_the_results": {"notes": ["With 2% less and more volume (steps of 0.02 in ln V), and the shape and atoms relaxed, the pressure changes by +1.23 and −1.12 GPa, which is a bulk modulus of 58.7 GPa.", "The r²SCAN gap changes by +118 meV when squeezed and by −120 meV when stretched, so dE/d ln V is −5.96 eV and dE/dP is 101.5 meV per GPa.", "The gap stays direct, so the least direct gap has nearly the same slope."]}, "run_times": {"this_property": ["r²SCAN relaxation in a fixed cell, 3 runs (46 atoms, 5×5×5 k-mesh): from 20 s (1 step) to 47 s (4 steps) on 16 vCPUs (AMD EPYC), summing to 1.7 min.", "r²SCAN single point with band energies, 6 runs (46 atoms, 3×3×3 k-mesh, bands at 6 k-points): 9 to 12 s each on 16 vCPUs (AMD EPYC), summing to 64 s.", "Together these used 44 vCPU-minutes."]}}